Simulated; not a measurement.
{"formula": "Sr2VO4", "space_group": "P2_1/c", "property": "electronic permittivity and Born charges", "method": {"name": "HSE06 perturbation theory, with the ions held, on the structure from r²SCAN+U (U = 1 eV on V), in its magnetic order", "program": "dft", "known_error": "In our tests of HSE06 on 15 magnetic insulators, beside four in which it gave no value or didn't finish, the electronic permittivity was typically 6% from the measured one, and no crystal's mean error was much over 10%, except in two compounds of Eu, whose values were 20 and 51% too high."}, "notes": ["The indices and the reflectance, at normal incidence, hold well below the gap and above the vibrations, and the polarisability is by Clausius and Mossotti's relation. A single permittivity is a mean over directions, and the single index and the reflectance follow from the mean electronic permittivity. The principal indices are listed lowest first, and the birefringence is their spread.", "Tensors have x along a and y in the plane of a and b, and a Born tensor is that of the atom at its site's listed position, with a row for each direction of the field. An element's sites are numbered in the structure's order.", "The structure's stability wasn't tested in HSE06.", "The remaining notes are on the crystal's structure and ground state.", "r²SCAN+U can choose the wrong magnetic order, or give one to a crystal that really has none.", "A U can give moments to a compound with one d electron that really has none, as it does the metal SrVO₃, and VO₂, whose ions really pair."], "caution": "Some of these results are doubtful; see the notes after them.", "values": {"electronic_permittivity": 3.51, "refractive_index": 1.87, "principal_refractive_indices": [1.834, 1.891, 1.892], "birefringence": 0.057, "reflectance_below_the_gap": 0.092, "electronic_polarisability_Å3_per_formula_unit": 11.5, "electronic_permittivity_tensor": [[3.56, 0, 0.06], [0, 3.57, 0], [0.06, 0, 3.38]], "born_charges_e": [{"site": "Sr1", "mean": 2.68, "tensor": [[2.77, -0.2, -0.14], [0.18, 2.38, 0.03], [0.14, -0.2, 2.88]]}, {"site": "Sr2", "mean": 2.53, "tensor": [[2.46, 0.08, 0.14], [0.03, 2.93, 0.03], [-0.11, 0.11, 2.21]]}, {"site": "V", "mean": 3.62, "tensor": [[3.86, -0.15, 0.21], [-0.1, 3.9, -0.05], [0.24, -0.01, 3.1]]}, {"site": "O1", "mean": -2.22, "tensor": [[-2.95, -0.66, 0.34], [-0.77, -2.06, 0.31], [0.46, 0.32, -1.63]]}, {"site": "O2", "mean": -2.2, "tensor": [[-1.51, 0.3, 0.05], [0.5, -3.58, 0.27], [0.01, 0.28, -1.5]]}, {"site": "O3", "mean": -2.16, "tensor": [[-1.72, 0.16, 0.26], [0.14, -1.98, -0.64], [0.26, -0.71, -2.78]]}, {"site": "O4", "mean": -2.26, "tensor": [[-2.9, 0.1, -0.86], [0.07, -1.58, 0.23], [-1.0, -0.01, -2.28]]}]}, "measured": ["Measured on Sr2VO4 (I4/mmm): electronic permittivity 5.83 (polycrystal, 280 K, Lorentz fit to infrared reflectivity)."], "structure": {"cell": {"a": 5.978, "b": 7.307, "c": 10.887, "beta": 116.88}, "sites": [["Sr", "4e", 0.012, 0.0061, 0.2996], ["Sr", "4e", 0.2965, 0.6536, 0.568], ["V", "4e", 0.3513, 0.218, 0.5835], ["O", "4e", 0.1404, 0.1641, 0.1332], ["O", "4e", 0.2694, 0.5148, 0.0719], ["O", "4e", 0.2783, 0.1619, 0.9249], ["O", "4e", 0.3159, 0.7398, 0.814]], "relaxed_in": "r²SCAN+U (U = 1 eV on V)", "starting_structure": "a guess, made by putting other elements into another crystal's structure, and relaxing or resizing it with learned potentials"}, "ground_state": {"method": "r²SCAN+U", "program": "dft", "energy_above_hull_meV_per_atom": 20, "magnetic_order": "antiferromagnetic", "kind_of_order_is_decided_in_this_method": false}, "notes_on_the_results": {"notes": ["Where the gap without exact exchange is narrow or closed, as it is here, HSE06's electronic permittivity can be far off.", "The remaining notes are on the crystal's structure and ground state.", "Another structure of this formula, a measured one (COD 1008477) in space group I4/mmm, lies 20 meV per atom below the crystal.", "The magnetic order is undecided, since the lowest states are too close to rank with confidence.", "The gap depends on the order: in r²SCAN+U and on the same k-points, another state, with a net moment of 1.0 μB per formula unit, has a gap that is 0.17 eV narrower."]}, "run_times": {"this_property": ["HSE06 single point (28 atoms, 24 k-points, spin-polarised): 12 min on 16 vCPUs (Intel Xeon).", "HSE06 DFPT permittivity and Born charges with their ground state (28 atoms, 24 k-points, further k-points of its own for the field's response, spin-polarised): 10 min on 32 vCPUs (AMD EPYC).", "Together these used 8.4 vCPU-hours."]}}